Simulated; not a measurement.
{"formula": "BaFe2(P2O7)F2", "space_group": "Pmmn", "property": "phonon spectrum", "method": {"name": "harmonic phonons by finite displacements in r²SCAN+U", "program": "The DFT code for the forces and phonopy 4.13 for the interpolation, with our own scripts for the force constants and sums", "known_error": "In our tests of r²SCAN on magnetic insulators, mostly with a U, the highest optical frequency at Γ, without any longitudinal shift, was typically 1% from the measured one and at worst 35% (17 crystals), and the entropy, which lacks the spins' part, up to 22% too low (4)."}, "notes": ["The force constants are from frozen waves at 12 distinct wavevectors, on a superlattice that is at least 13 Å across.", "The LO–TO splitting is from Born charges and ε∞ found by perturbation theory with PBEsol+U, on the crystal as relaxed in PBEsol+U, with a U of 3.5 eV on Fe, so the longitudinal modes and the highest frequency are less sure than the rest.", "The optical frequencies at Γ are without the shift of the longitudinal modes.", "The sums over the modes are given whether or not the crystal survives to each temperature, and leave out anharmonicity, thermal expansion and the spins' part.", "An instability between the calculated wavevectors could be missed, as could a weak one to a uniform strain.", "The Debye temperature is that of a Debye spectrum with the same mean frequency, and can lie far from the usual one, which rests on the sound waves.", "The dispersion's lines are in the reciprocal axes of the conventional cell, and run from Γ up to the wave that doubles the primitive cell. A point with * is interpolated, which is least sure for the lowest branches, and can make a real mode imaginary. At ζ = 0 the longitudinal modes have their shift for that direction.", "Wavevectors q are in the reciprocal axes of the conventional cell.", "The remaining notes are on the crystal's structure and ground state.", "In our tests on oxides, the gap in r²SCAN with a U missed measured ones by 0.5 eV on average, and was about as often too wide as too narrow.", "r²SCAN+U can choose the wrong magnetic order, or give one to a crystal that really has none."], "structure": {"origin_choice": 2, "cell": {"a": 6.888, "b": 11.848, "c": 4.595}, "sites": [["Ba", "2a", 0.25, 0.25, 0.3913], ["Fe", "4c", 0, 0, 0], ["P", "4e", 0.25, 0.6257, 0.5134], ["O", "2b", 0.25, 0.75, 0.3702], ["O", "4e", 0.25, 0.5476, 0.2521], ["O", "8g", 0.0657, 0.6167, 0.6925], ["F", "4e", 0.25, 0.1135, 0.8688]], "relaxed_in": "r²SCAN+U (U = 2.5 eV on Fe)", "starting_structure": "a measured one from the Crystallography Open Database"}, "values": {"has_imaginary_modes": false, "highest_frequency_cm-1": 1207, "optical_frequencies_at_gamma_cm-1": [57, 63, 69, 83, 90, 91, 103, 108, 112, 114, 119, 134, 146, 151, 156, 160, 163, 176, 182, 182, 183, 185, 192, 194, 194, 199, 199, 201, 207, 211, 232, 236, 236, 247, 249, 264, 264, 266, 268, 270, 277, 279, 286, 293, 329, 350, 370, 397, 423, 433, 453, 467, 494, 494, 497, 497, 502, 539, 560, 573, 573, 596, 600, 610, 614, 725, 730, 929, 1001, 1016, 1018, 1059, 1059, 1099, 1103, 1112, 1117, 1118, 1134, 1134, 1142], "highest_longitudinal_frequency_at_gamma_cm-1": 1203, "frequencies_at_zone_boundary_cm-1": {"q = (0, 1/2, 0)": [40, 40, 47, 47, 66, 66, 70, 70, 107, 107, 112, 112, 123, 123, 130, 130, 144, 144, 169, 169, 178, 178, 180, 180, 191, 191, 198, 198, 205, 205, 206, 206, 228, 228, 234, 234, 242, 242, 267, 267, 273, 273, 280, 280, 283, 283, 317, 317, 357, 357, 415, 415, 439, 439, 484, 484, 498, 498, 499, 499, 565, 565, 581, 581, 605, 605, 608, 608, 727, 727, 1002, 1002, 1019, 1019, 1059, 1059, 1101, 1101, 1114, 1114, 1133, 1133, 1138, 1138], "q = (1/2, 0, 0)": [52, 52, 64, 64, 88, 88, 89, 89, 102, 102, 102, 102, 134, 134, 149, 149, 153, 153, 162, 162, 169, 169, 176, 176, 181, 181, 194, 194, 205, 205, 209, 209, 224, 224, 238, 238, 251, 251, 254, 254, 272, 272, 285, 285, 289, 289, 318, 318, 350, 350, 410, 410, 447, 447, 490, 490, 494, 494, 499, 499, 545, 545, 577, 577, 594, 594, 623, 623, 726, 726, 951, 951, 1017, 1017, 1059, 1059, 1099, 1099, 1107, 1107, 1141, 1141, 1184, 1184], "q = (1/2, 1/2, 0)": [54, 54, 63, 63, 69, 69, 94, 94, 95, 95, 111, 111, 140, 140, 150, 150, 155, 155, 163, 163, 165, 165, 176, 176, 189, 189, 191, 191, 209, 209, 212, 212, 221, 221, 222, 222, 244, 244, 272, 272, 280, 280, 280, 280, 294, 294, 299, 299, 349, 349, 413, 413, 460, 460, 479, 479, 493, 493, 499, 499, 553, 553, 567, 567, 600, 600, 621, 621, 725, 725, 952, 952, 1017, 1017, 1059, 1059, 1101, 1101, 1105, 1105, 1141, 1141, 1184, 1184], "q = (0, 0, 1/2)": [63, 72, 78, 85, 85, 91, 99, 105, 108, 115, 116, 118, 123, 131, 140, 155, 157, 163, 165, 166, 174, 181, 181, 185, 186, 186, 189, 195, 197, 199, 201, 206, 206, 206, 236, 246, 250, 251, 254, 254, 267, 268, 271, 275, 289, 292, 295, 322, 341, 353, 387, 391, 422, 445, 450, 484, 490, 500, 508, 511, 547, 550, 573, 580, 602, 607, 608, 616, 731, 733, 919, 934, 1013, 1018, 1051, 1057, 1114, 1117, 1122, 1122, 1127, 1127, 1179, 1206], "q = (1/2, 0, 1/2)": [71, 71, 78, 78, 94, 94, 115, 115, 117, 117, 137, 137, 145, 145, 148, 148, 155, 155, 161, 161, 166, 166, 166, 166, 187, 187, 191, 191, 194, 194, 209, 209, 216, 216, 225, 225, 240, 240, 258, 258, 268, 268, 272, 272, 296, 296, 320, 320, 337, 337, 400, 400, 423, 423, 471, 471, 496, 496, 500, 500, 544, 544, 580, 580, 601, 601, 618, 618, 732, 732, 927, 927, 1016, 1016, 1054, 1054, 1108, 1108, 1124, 1124, 1155, 1155, 1173, 1173], "q = (1/2, 1/2, 1/2)": [74, 74, 78, 78, 107, 107, 116, 116, 117, 117, 131, 131, 145, 145, 147, 147, 153, 153, 159, 159, 159, 159, 166, 166, 188, 188, 190, 190, 194, 194, 196, 196, 224, 224, 228, 228, 250, 250, 257, 257, 263, 263, 285, 285, 300, 300, 307, 307, 333, 333, 408, 408, 419, 419, 468, 468, 496, 496, 501, 501, 547, 547, 578, 578, 601, 601, 619, 619, 731, 731, 927, 927, 1016, 1016, 1054, 1054, 1110, 1110, 1120, 1120, 1165, 1165, 1165, 1165], "q = (0, 1/2, 1/2)": [76, 76, 82, 82, 86, 86, 100, 100, 117, 117, 118, 118, 130, 130, 141, 141, 159, 159, 161, 161, 175, 175, 185, 185, 189, 189, 192, 192, 197, 197, 204, 204, 209, 209, 235, 235, 248, 248, 252, 252, 270, 270, 284, 284, 292, 292, 309, 309, 334, 334, 410, 410, 412, 412, 474, 474, 497, 497, 507, 507, 550, 550, 576, 576, 605, 605, 612, 612, 732, 732, 927, 927, 1015, 1015, 1054, 1054, 1118, 1118, 1120, 1120, 1126, 1126, 1194, 1194]}, "dispersion_cm-1": {"(ζ, 0, 0)": {"ζ = 0": [0, 0, 0, 57, 63, 69, 83, 91, 93, 103, 109, 112, 119, 119, 134, 146, 151, 156, 160, 163, 176, 182, 182, 183, 185, 192, 194, 199, 199, 200, 201, 211, 232, 236, 236, 241, 247, 249, 264, 264, 266, 268, 277, 279, 286, 292, 314, 329, 350, 370, 397, 423, 433, 453, 478, 494, 494, 497, 497, 502, 539, 560, 573, 573, 596, 601, 610, 628, 725, 730, 929, 1001, 1016, 1018, 1059, 1059, 1099, 1103, 1112, 1117, 1134, 1134, 1142, 1193], "ζ = 1/4*": [33, 40, 56, 72, 73, 73, 75, 94, 96, 100, 101, 117, 124, 128, 133, 145, 149, 156, 159, 161, 178, 179, 179, 183, 188, 193, 193, 197, 199, 201, 202, 216, 218, 227, 234, 239, 250, 256, 256, 264, 271, 272, 273, 282, 288, 295, 311, 327, 348, 362, 401, 419, 438, 453, 482, 494, 495, 495, 498, 500, 538, 559, 567, 580, 595, 596, 616, 627, 725, 727, 934, 980, 1017, 1017, 1058, 1059, 1094, 1103, 1110, 1118, 1130, 1139, 1165, 1192], "ζ = 1/2": [52, 52, 64, 64, 88, 88, 89, 89, 102, 102, 102, 102, 134, 134, 149, 149, 153, 153, 162, 162, 169, 169, 176, 176, 181, 181, 194, 194, 205, 205, 209, 209, 224, 224, 238, 238, 251, 251, 254, 254, 272, 272, 285, 285, 289, 289, 318, 318, 350, 350, 410, 410, 447, 447, 490, 490, 494, 494, 499, 499, 545, 545, 577, 577, 594, 594, 623, 623, 726, 726, 951, 951, 1017, 1017, 1059, 1059, 1099, 1099, 1107, 1107, 1141, 1141, 1184, 1184]}, "(0, ζ, 0)": {"ζ = 0": [0, 0, 0, 57, 65, 69, 83, 90, 91, 103, 112, 114, 119, 123, 134, 146, 151, 156, 163, 173, 176, 182, 182, 183, 185, 192, 194, 198, 199, 199, 201, 207, 211, 232, 236, 236, 247, 249, 264, 266, 268, 270, 273, 279, 286, 293, 308, 329, 350, 370, 397, 424, 433, 453, 467, 494, 494, 497, 502, 504, 560, 573, 573, 589, 596, 601, 610, 614, 725, 730, 999, 1001, 1018, 1019, 1059, 1059, 1099, 1103, 1112, 1118, 1130, 1134, 1134, 1142], "ζ = 1/4*": [21, 24, 37, 53, 65, 68, 68, 94, 95, 102, 113, 115, 118, 124, 131, 139, 148, 149, 166, 172, 176, 179, 181, 182, 189, 192, 196, 200, 201, 201, 207, 209, 211, 232, 235, 236, 244, 246, 265, 269, 270, 271, 272, 282, 285, 289, 310, 325, 352, 364, 404, 422, 435, 447, 474, 492, 495, 497, 501, 502, 562, 571, 576, 586, 599, 603, 609, 613, 726, 729, 1001, 1002, 1018, 1019, 1059, 1059, 1099, 1102, 1113, 1117, 1131, 1134, 1136, 1141], "ζ = 1/2": [40, 40, 47, 47, 66, 66, 70, 70, 107, 107, 112, 112, 123, 123, 130, 130, 144, 144, 169, 169, 178, 178, 180, 180, 191, 191, 198, 198, 205, 205, 206, 206, 228, 228, 234, 234, 242, 242, 267, 267, 273, 273, 280, 280, 283, 283, 317, 317, 357, 357, 415, 415, 439, 439, 484, 484, 498, 498, 499, 499, 565, 565, 581, 581, 605, 605, 608, 608, 727, 727, 1002, 1002, 1019, 1019, 1059, 1059, 1101, 1101, 1114, 1114, 1133, 1133, 1138, 1138]}, "(0, 0, ζ)": {"ζ = 0": [0, 0, 0, 57, 63, 81, 83, 90, 91, 103, 109, 112, 114, 119, 134, 148, 151, 156, 160, 163, 176, 182, 182, 183, 185, 192, 194, 194, 199, 201, 206, 207, 219, 232, 236, 236, 247, 262, 264, 264, 266, 268, 270, 277, 279, 293, 325, 329, 350, 377, 397, 423, 433, 453, 467, 494, 494, 497, 497, 519, 539, 560, 573, 573, 596, 601, 610, 614, 725, 737, 929, 1001, 1016, 1018, 1059, 1062, 1099, 1103, 1112, 1117, 1118, 1134, 1142, 1203], "ζ = 1/4": [52, 55, 67, 75, 78, 83, 95, 100, 103, 111, 114, 117, 119, 131, 136, 140, 157, 158, 159, 162, 168, 170, 177, 186, 190, 192, 192, 195, 196, 198, 203, 204, 218, 229, 237, 244, 247, 252, 260, 262, 262, 263, 269, 284, 286, 294, 304, 325, 348, 360, 395, 410, 420, 451, 458, 489, 493, 501, 502, 514, 541, 562, 565, 578, 601, 603, 607, 616, 730, 735, 924, 957, 1015, 1018, 1056, 1059, 1105, 1113, 1116, 1118, 1129, 1136, 1161, 1206], "ζ = 1/2": [63, 72, 78, 85, 85, 91, 99, 105, 108, 115, 116, 118, 123, 131, 140, 155, 157, 163, 165, 166, 174, 181, 181, 185, 186, 186, 189, 195, 197, 199, 201, 206, 206, 206, 236, 246, 250, 251, 254, 254, 267, 268, 271, 275, 289, 292, 295, 322, 341, 353, 387, 391, 422, 445, 450, 484, 490, 500, 508, 511, 547, 550, 573, 580, 602, 607, 608, 616, 731, 733, 919, 934, 1013, 1018, 1051, 1057, 1114, 1117, 1122, 1122, 1127, 1127, 1179, 1206]}}, "density_of_states": {"bin_width_cm-1": 100, "percent_of_modes": [8, 26, 20, 5, 10, 7, 4, 2, 0, 2, 5, 9, 0]}, "mean_frequency_cm-1": 421, "mean_frequency_by_element_cm-1": {"Ba": 96, "Fe": 198, "P": 649, "O": 526, "F": 208}, "debye_temperature_of_the_mean_frequency_K": 807, "widest_gap_cm-1": 182, "branch_groups": [{"branches": 50, "range_cm-1": [0, 377], "kinetic_energy_percent": {"O": 34, "F": 24, "Fe": 23, "Ba": 12}}, {"branches": 10, "range_cm-1": [387, 519], "kinetic_energy_percent": {"O": 82, "P": 13}}, {"branches": 8, "range_cm-1": [538, 628], "kinetic_energy_percent": {"O": 75, "P": 22}}, {"branches": 2, "range_cm-1": [725, 737], "kinetic_energy_percent": {"P": 50, "O": 49}}, {"branches": 2, "range_cm-1": [919, 1002], "kinetic_energy_percent": {"O": 78, "P": 22}}, {"branches": 2, "range_cm-1": [1013, 1019], "kinetic_energy_percent": {"O": 99}}, {"branches": 2, "range_cm-1": [1051, 1062], "kinetic_energy_percent": {"O": 81, "P": 19}}, {"branches": 8, "range_cm-1": [1094, 1207], "kinetic_energy_percent": {"O": 57, "P": 43}}], "zero_point_energy_meV_per_atom": 78.2, "vibrational_free_energy_meV_per_atom": {"50 K": 78, "100 K": 76, "200 K": 66, "298 K": 49, "600 K": -39, "1000 K": -207}, "vibrational_entropy_J_per_K_mol_atoms": {"50 K": 1.5, "100 K": 5.6, "200 K": 13.7, "298 K": 20.2, "600 K": 34.4, "1000 K": 46.2}, "isochoric_heat_capacity_J_per_K_mol_atoms": {"50 K": 3.4, "100 K": 8.7, "200 K": 14.7, "298 K": 17.9, "600 K": 22.2, "1000 K": 23.8}, "isochoric_specific_heat_at_298_K_J_per_g_K": 0.542, "mean_on_site_force_constant_N_per_m": {"Ba": 95, "Fe": 163, "P": 1036, "O": 368, "F": 54}, "rms_displacement_along_one_axis_at_298_K_Å": {"Ba": 0.096, "Fe": 0.087, "P": 0.073, "O": 0.096, "F": 0.115}, "rms_displacement_along_one_axis_at_0_K_Å": {"Ba": 0.039, "Fe": 0.044, "P": 0.04, "O": 0.058, "F": 0.069}, "rms_displacement_by_axis_at_298_K_Å": {"Ba": {"a": 0.079, "b": 0.098, "c": 0.109}, "Fe": {"a": 0.082, "b": 0.091, "c": 0.086}, "P": {"a": 0.07, "b": 0.072, "c": 0.076}, "O": {"a": 0.091, "b": 0.097, "c": 0.099}, "F": {"a": 0.118, "b": 0.113, "c": 0.113}}}, "ground_state": {"method": "r²SCAN+U", "program": "dft", "energy_above_hull_meV_per_atom": 0, "magnetic_order": "antiferromagnetic"}, "notes_on_the_results": {"notes": ["The zone's boundary is listed only where a wave doubles the cell. The softest mode there has 40% of its kinetic energy on Ba, 23% on O, 20% on Fe and 11% on P, and moves the atoms mostly along c.", "The forces are those of its calculated antiferromagnetic order at 0 K."]}, "run_times": {"this_property": ["r²SCAN+U single point, 161 runs (spin-polarised): from 32 s (56 atoms, 32 k-points) to 7.6 min (112 atoms, 16 k-points) on 16 vCPUs, summing to 6.7 h.", "PBEsol+U single point, 3 runs (56 atoms, spin-polarised): from 15 s (18 k-points) to 38 s (48 k-points) on 16 vCPUs, summing to 70 s.", "PBEsol+U search for the lowest filling of the orbitals (56 atoms, 4 k-points, spin-polarised, light settings): 2.0 min on 4 vCPUs (AMD EPYC).", "PBEsol+U relaxation (56 atoms, 18 k-points, spin-polarised, 7 steps): 80 s on 16 vCPUs (Intel Xeon).", "PBEsol+U single point with band energies, 2 runs (56 atoms, 48 k-points, spin-polarised): 45 s (bands at 21 k-points) and 93 s (bands at 45 k-points) on 16 vCPUs.", "PBEsol+U DFPT permittivity and Born charges with their ground state (56 atoms, 18 k-points, spin-polarised): 17 min on 16 vCPUs (AMD EPYC).", "phonopy, phonon spectrum and thermal properties from given force constants (28 atoms): 11 s on 4 vCPUs (Intel Xeon).", "phonopy, phonon density of states from given force constants (28 atoms): 2 s on 4 vCPUs (Intel Xeon).", "phonopy, phonon dispersion from given force constants (28 atoms): 2 s on 4 vCPUs (Intel Xeon).", "Together these used 113 vCPU-hours."]}}